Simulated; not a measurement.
{"formula": "TiMnCoSi", "space_group": "F-43m", "property": "second-order optical susceptibility", "method": {"name": "r²SCAN perturbation theory to third order, for the electrons at low frequency with the ions held", "program": "The DFT code, with our own scripts for the figures over directions", "known_error": "The error of these figures isn't known, since our tests against measurement counted no such run."}, "notes": ["The response has local fields but no excitons, and keeps r²SCAN's own gap, which is about 0.6 eV on its k-mesh, though a mesh can miss the band edges.", "A direction in square brackets is a lattice vector's.", "The remaining notes are on the crystal's structure and ground state.", "r²SCAN puts the magnetic metals Cr, Fe and Co too low in energy beside many of their compounds, so one that has been made can seem unstable, most of all where that element is among its competing phases.", "In an intermetallic compound, boride, carbide or silicide of a transition metal, the gap in r²SCAN can be too wide as well as too narrow."], "caution": "Some of these results are doubtful; see the notes after them.", "structure": {"cell": {"a": 5.677}, "sites": [["Ti", "4a", 0, 0, 0], ["Mn", "4c", 0.25, 0.25, 0.25], ["Co", "4d", 0.75, 0.75, 0.75], ["Si", "4b", 0.5, 0.5, 0.5]], "relaxed_in": "r²SCAN", "starting_structure": "a calculated one from the Open Quantum Materials Database"}, "values": {"powder_d_pm_per_V": null, "largest_d_with_pump_and_harmonic_polarised_alike_pm_per_V": null}, "ground_state": {"method": "r²SCAN", "program": "dft", "energy_above_hull_meV_per_atom": 65, "magnetic_order": "none"}, "notes_on_the_results": {"notes": ["This run failed a check, so its figures are only in these notes, as calculated, and aren't given as values. In r²SCAN the least direct gap is only 0.69 eV, under our limit of 0.7 eV, below which a response of third order depends strongly on the gap, and may not be converged.", "d = χ⁽²⁾/2 in pm/V, with x, y and z along a, b and c: d₁₄ = −20.7, and symmetry gives the rest.", "Kurtz and Perry's root mean square over orientations, as for a powder, is 17.5 pm/V. With the pump and its harmonic polarised alike, d reaches 23.9 pm/V, along [111].", "The electrons' refractive index at low frequency is 5.335. Miller's ratio, the powder's d over the cube of the mean susceptibility of 27.5, is 0.001 pm/V. The run bounds its own numerical error at 0.19 pm/V in an entry of d."]}, "run_times": {"this_property": ["r²SCAN DFPT Raman tensors and χ⁽²⁾ with their ground state (4 atoms, 6×6×6 k-mesh, 11×11×11 k-mesh for the density and further k-points of its own for the field's response): 34 s on 16 vCPUs (Intel Xeon)."]}}